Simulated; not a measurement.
{"formula": "Na2Ga2GeS6", "space_group": "Fdd2", "property": "the band gap in LAK, TASK, mTASK or HLE17, semilocal stand-ins for a hybrid", "method": {"name": "a meta-GGA made for gaps, starting from the crystal as relaxed in r²SCAN", "program": "VASP 6.6.1", "settings": {"functional": "LAK"}, "run_in": "LAK", "in_general": "Each meta-GGA is self-consistent on the ground state's structure and magnetic order, without spin–orbit coupling. Against measured gaps, our mean signed errors for s–p semiconductors and for insulators over 4.5 eV were: TASK +0.1 and −0.5 eV, mTASK +0.4 and +0.5, LAK −0.2 and −2.4, HLE17 −0.3 and −1.7, and r²SCAN −0.6 and −2.5. All were low for oxides with empty d shells, and TASK averaged −0.7 in oxides and fluorides. VASP gives the levels, and our own scripts find the band edges. Any check in GPAW calls Libxc through a wrapper of our own for LAK and HLE17, and makes some of its PAW files afresh."}, "structure": {"cell": {"a": 12.588, "b": 22.667, "c": 7.322}, "sites": [["Na", "16b", 0.0834, 0.2049, 0], ["Ga", "16b", 0.1092, 0.1171, 0.538], ["Ge", "8a", 0, 0, 0.2536], ["S", "16b", 0.0502, 0.4251, 0.5806], ["S", "16b", 0.0643, 0.3612, 0.0689], ["S", "16b", 0.1109, 0.2735, 0.6763]], "relaxed_in": "r²SCAN", "starting_structure": "a measured one from the Crystallography Open Database"}, "values": {"band_gap_in_LAK_in_eV": 3.54, "excess_of_the_least_direct_gap_over_the_band_gap_in_LAK_in_eV": 0}, "notes_on_the_results": {"notes": ["Band gap in LAK, by VASP, on the structure that r²SCAN gave: 3.54 eV, direct, at Γ.", "Band gap in r²SCAN itself, by our DFT code in the ground state: 3.25 eV, direct, at Γ."]}, "run_times": {"this_calculation": ["VASP, LAK ground state and band-edge search (22 atoms, 21 k-points): 6.4 min on 16 vCPUs (AMD EPYC)."]}}